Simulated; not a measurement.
{"formula": "AgCu5S4", "space_group": "Pmmn", "property": "electric field gradients and quadrupole couplings", "method": {"name": "r²SCAN", "program": "dft", "known_error": "In our tests on 74 crystals, 83 quadrupole couplings of various elements lay typically 10% from the measured ones, and within 25% four times in five, though small ones can be far off."}, "notes": ["The gradients are for atoms at rest. Vzz is the tensor's principal value of largest size. A coupling is the size of eQVzz/h, for the isotope's tabulated quadrupole moment Q (Stone, IAEA, INDC(NDS)-0833, 2021). A site's number counts its element's sites in the structure's order."], "caution": "Some of these results are doubtful; see the notes after them.", "values": {"sites": {"Ag": {"Vzz_1e21_V_per_m2": 1.52, "asymmetry": 0.47}, "Cu1": {"Vzz_1e21_V_per_m2": 1.23, "asymmetry": 0.7, "Vzz_axis": "along c", "isotope": "63Cu", "quadrupole_coupling_size_MHz": 6.54, "highest_NQR_line_MHz": 3.52}, "Cu2": {"Vzz_1e21_V_per_m2": -4.23, "asymmetry": 0.81, "Vzz_axis": "along its bonds to Cu and S", "isotope": "63Cu", "quadrupole_coupling_size_MHz": 22.5, "highest_NQR_line_MHz": 12.4}, "S1": {"Vzz_1e21_V_per_m2": -4.7, "asymmetry": 0.85, "isotope": "33S", "quadrupole_coupling_size_MHz": 7.89, "highest_NQR_line_MHz": 4.39}, "S2": {"Vzz_1e21_V_per_m2": 3.73, "asymmetry": 0.45, "isotope": "33S", "quadrupole_coupling_size_MHz": 6.26, "highest_NQR_line_MHz": 3.23}}}, "structure": {"origin_choice": 2, "cell": {"a": 7.575, "b": 8.745, "c": 5.297}, "sites": [["Ag", "2a", 0.25, 0.25, 0.1961], ["Cu", "2b", 0.25, 0.75, 0.7138], ["Cu", "8g", 0.0088, 0.0856, 0.8199], ["S", "4e", 0.25, 0.5338, 0.9737], ["S", "4f", 0.5013, 0.25, 0.5129]], "relaxed_in": "r²SCAN", "starting_structure": "a calculated one from the Alexandria database"}, "ground_state": {"method": "r²SCAN", "program": "dft", "energy_above_hull_meV_per_atom": 61, "magnetic_order": "none"}, "notes_on_the_results": {"notes": ["By Löwdin's projections, Cu1's d orbitals hold 9.70 electrons, and dxy + dx²−y² − (dxz + dyz)/2 − dz² is +0.03, with z along the axis of Vzz; Cu2's d orbitals hold 9.71 electrons, and dxy + dx²−y² − (dxz + dyz)/2 − dz² is +0.09, with z along the axis of Vzz. These counts move charge from anions to cations, so they compare only between sites with like neighbours, and to about 0.03 electron. A positive imbalance makes Vzz more positive, but uneven p orbitals, which aren't counted, often outweigh it.", "At Ag, S1 and S2, a coarser mesh of k-points may change the gradient by up to a quarter, or by 0.04 × 10²¹ V/m² where it is small.", "Where the asymmetry is near 1, Vzz's sign and axis say little."]}, "run_times": {"this_property": ["r²SCAN single point with electric field gradients, 2 runs (20 atoms): 9 s (240 k-points) and 14 s (540 k-points) on 16 vCPUs (AMD EPYC).", "r²SCAN single point (20 atoms, 240 k-points): 14 s on 16 vCPUs (AMD EPYC).", "Together these used 9.9 vCPU-minutes."]}}